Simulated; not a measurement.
{"formula": "SrMg2WN4", "space_group": "Pmn2_1", "property": "orbital make-up of the electronic states", "method": {"name": "r²SCAN, with Löwdin's projections of the states", "program": "our DFT code", "known_error": "In our tests on 61 crystals, our DFT code and VASP agreed within 0.05 eV on a centre and 1 point on a share nine times in ten, but another choice of orbitals often changes a share by 10 to 60% of itself, and typically moves a centre by 0.1 eV, or by 0.3 for an early metal's d and 0.7 for a metal's p."}, "notes": ["Our DFT code projects the states on free atoms' orbitals, made orthogonal by Löwdin's method, and our own script averages over energy, so counts and shares are approximate.", "A shell's centre is the mean energy of the middle 80% of its filled states, over all its element's atoms, and its marks are the means around their 10% and 90% points. Its count includes its share of the bonds, so a formally empty shell has one too.", "What a shell has below the lowest energy that is counted, as in the 2s bands of N, O and F, is left out, so its count can be short.", "Energies are from the valence-band top, and states are counted down to −12 eV. A shell may have gaps between its marks, so its centre is a mean and needn't be a level. Weight in a distant band can pull a mark far out, and the centre too.", "The shares of the highest filled and the lowest empty state are means over any states that are degenerate with them. Those within 0.3 eV can differ, since a flatter band nearby can outweigh that state.", "The empty d shell of Sr is projected on for the shares, and not for the counts.", "The d shell of Sr is wide enough to take in part of the neighbours' states, so its weight in the filled states can be too high.", "These states are calculated without spin–orbit coupling, which would split W 5d.", "The remaining notes are on the crystal's structure and ground state.", "The gap in r²SCAN is typically 20 to 30% too narrow, by our tests."], "caution": "Some of these results are doubtful; see the notes after them.", "structure": {"cell": {"a": 7.481, "b": 5.738, "c": 5.477}, "sites": [["Sr", "2a", 0, 0.1852, 0], ["Mg", "4b", 0.2472, 0.3285, 0.4843], ["W", "2a", 0, 0.804, 0.477], ["N", "2a", 0, 0.1317, 0.5234], ["N", "2a", 0, 0.7573, 0.139], ["N", "4b", 0.2014, 0.6643, 0.6108]], "relaxed_in": "r²SCAN", "starting_structure": "a calculated one from the Alexandria database"}, "values": {"filled_shells": {"W 5d": {"electrons_per_atom": 3.5, "centre_eV": -3.3, "lower_mark_eV": -4.1, "upper_mark_eV": -2.2}, "N 2p": {"electrons_per_atom": 4.5, "centre_eV": -1.89, "lower_mark_eV": -3.8, "upper_mark_eV": -0.4}}, "shares_within_0.3_eV_of_the_valence_band_top_percent": {"N 2p": 93, "Sr 4d": 2, "W 5d": 1, "the rest": 4}, "shares_within_0.3_eV_of_the_conduction_band_bottom_percent": {"W 5d": 9, "Sr 4d": 6, "N 2p": 4, "the rest": 81}, "shares_of_the_highest_filled_state_percent": {"N 2p": 94, "Sr 4d": 1, "W 5d": 1, "the rest": 4}, "shares_of_the_lowest_empty_state_percent": {"N 2p": 4, "W 5d": 2, "Sr 4d": 1, "the rest": 93}}, "ground_state": {"method": "r²SCAN", "program": "our DFT code", "energy_above_hull_meV_per_atom": 23, "magnetic_order": "none"}, "notes_on_the_results": {"notes": ["The rest of the states lies in shells that aren't named, such as most elements' outer s, or in no orbital, as between the atoms. At the conduction-band bottom it is so large that the named shells are a poor description. Most metals' empty p shells aren't projected on, so their neighbours' counts and shares take in part of that weight."]}, "run_times": {"this_property": ["Our DFT code, r²SCAN single point with density of states, 2 runs (16 atoms, 100 k-points, 800-point k-mesh for the density of states): 37 to 48 s each on 16 vCPUs (AMD EPYC).", "Of these, the runs added for the analysis of the shells (methods run: r²SCAN) used 13 vCPU-minutes.", "Of these, the runs added for the analysis of the band edges (methods run: r²SCAN) used 9.9 vCPU-minutes.", "A calculation may also rest on runs that weren't added for it."]}}